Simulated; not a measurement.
{"formula": "LiTlFe2Cl8", "space_group": "C2/m", "property": "band gap", "method": {"name": "HSE06, without phonons or spin–orbit coupling, but for the values that name the coupling", "program": "dft", "known_error": "In our tests on 44 magnetic insulators of 3d metals, HSE06 missed the measured gap, mostly an edge of absorption, by 0.7 eV on average, and was usually too wide."}, "notes": ["Whether the gap is direct is judged in the zone of the magnetic cell, which is twice as large as the crystal's primitive cell and folds its bands.", "Excitations within a partly filled d shell can absorb light far below this gap.", "That is with the moments along c, and is only an estimate, since a magnet's band edges may be other states in the two methods.", "The remaining notes are on the crystal's structure and ground state.", "r²SCAN+U+rVV10 can choose the wrong magnetic order, or give one to a crystal that really has none."], "values": {"band_gap_eV": 3.24, "gap_type": "indirect", "least_direct_gap_eV": 3.29, "band_gap_with_spin_orbit_eV": 3.22, "sizes_of_the_largest_moments_within_atomic_spheres_μB": {"Fe": 3.93, "Cl": 0.15}}, "structure": {"cell": {"a": 10.067, "b": 7.147, "c": 8.968, "beta": 98.89}, "sites": [["Li", "2a", 0, 0, 0], ["Tl", "2c", 0, 0, 0.5], ["Fe", "4i", 0.3955, 0, 0.2143], ["Cl", "4i", 0.2476, 0, 0.0073], ["Cl", "4i", 0.3142, 0, 0.4286], ["Cl", "8j", -0.0264, 0.2494, 0.7886]], "relaxed_in": "r²SCAN+U+rVV10 (U = 2.5 eV on Fe)", "starting_structure": "a calculated one from the Alexandria database"}, "ground_state": {"method": "r²SCAN+U+rVV10", "program": "dft", "energy_above_hull_meV_per_atom": 29, "band_gap_eV": 2.5, "band_gap_with_spin_orbit_eV": 2.48, "magnetic_order": "antiferromagnetic"}, "notes_on_the_results": {"notes": ["The gap with spin–orbit coupling is HSE06's, less the 0.02 eV that the coupling takes from the gap in r²SCAN+U+rVV10 on this structure."]}, "run_times": {"this_property": ["HSE06 single point with band energies (24 atoms, 12 k-points, bands at 6 k-points, spin-polarised): 50 s on 32 vCPUs (Intel Xeon)."]}}